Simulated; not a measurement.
{"title": "Selective deposition: binding and first reactions of SiH₃Cl [chlorosilane] on Si(110), with one H on each top Si atom", "notation": "A star marks what is bound to the surface.", "series": [{"series": "Selective deposition: SiH₃Cl [chlorosilane] on each surface", "what_changes": "the surface"}, {"series": "Selective deposition: each precursor on Si(110), with one H on each top Si atom", "what_changes": "the precursor"}], "method": {"slab": "The slab was cut from the bulk crystal, with 5 atomic layers and an H-capped back. The lowest layer and its H are held. For this record DFT relaxed all but the 24 held atoms of the slab's 84 (Si₆₀H₂₄), in a periodic cell of 11.53 by 10.87 Å at 90° (1.25 nm²) that is 27.5 Å high.", "dft": "Plane-wave PAW DFT, with a cutoff of 510 eV (around which the plane waves fade out), a 2×2 mesh of k-points shifted from Γ by 0.5 and 0.5 of a step, Gaussian smearing of 0.01 eV and a dipole correction. Each gas is one molecule in a box, at the same cutoff. Structures were converged on r²SCAN+rVV10's own forces, to 0.03 eV/Å unless a doubt says otherwise, by our optimiser, in which a learned potential only chooses the next point. Each energy is then a single point with a search for lower electronic states, magnetic ones included. The values in HSE06-D3(BJ), optB88-vdW, rev-vdW-DF2 and ωB97M-V are such single points on r²SCAN+rVV10's structures, and not those methods' own minima or saddles.", "search_for_poses": "Poses of the whole molecule were proposed by the learned potential PET-MAD-S 1.6.0 and another learned potential, from 208 starts and by brief heating. DFT relaxed 6 of the lowest. The bound state is the lowest that stayed whole, of those and of the reactions' own starts, and a lower one may exist.", "search_for_reactions": "The sorts of reaction were chosen by rule, from the molecule's groups and the face's sites. Each was searched with the potential PET-MAD (PET-MAD-S 1.6, learned from r²SCAN without spin), with D3(BJ) added, from many docked starts at a few sites of each kind and from the lowest poses, by climbing from half-made bonds and by driving them. A second search with a learned potential proposed further paths. DFT followed the likeliest paths of the likeliest sorts, going by their tops and by how firmly their products are held. A product is its own path's, and a lower one may lie at another site. A saddle has a negative curvature in DFT, and was followed down on both sides. No barrier was searched for between the gas, the bound state and a path's own start. A lower path, or another reaction altogether, may exist.", "warnings": "The optimiser's points go through the program's interface for dynamics, which can warn of a trajectory's energy whenever the search jumps to an unrelated structure. A real change of electronic state at a given structure shows against its single point, and is then listed as a doubt.", "states": "All of these are r²SCAN+rVV10's, unless a key names another method. An atom's number is its place in the cell, and a bonded neighbour is any atom within about 1.3 times the sum of the covalent radii, which at a saddle can be a mere contact. Energies count from the surface before the step, with any arriving gas far away. An imaginary wavenumber is from DFT's curvature along a direction that the optimiser's model gave, so its size is a lower limit. Bader's charges are left out where their basins were doubtful, and on a slab with covalent bonds between like atoms, where their signs can mislead. Löwdin's are on another scale, and are too positive by the electrons that their orbitals miss, as their mean shows. A slab's gap and edges are those of the whole thin slab at its k-points, surface states and underside included, so they aren't the material's own. Those points omit Γ, so they can overstate even the slab's gap, and serve only to compare states. Where a molecule has no bound empty level, its LUMO is a state of its box. The dipole is the whole cell's, and is positive where its positive end is on top. Lists of vibrations hold the other atoms still, and so can give a smaller imaginary one. Positions are those of the molecule and the atoms that hold it, with the vacuum along +z."}, "known_errors": ["This method's transition states missed our check against measurements: r²SCAN+rVV10 put 18 of 19, mostly of small molecules on silicon and metals, lower against the gas than experiments do, and was off by 0.38 eV on average (76% of their mean size, or 3.7 decades in a rate at 250 °C), and rev-vdW-DF2 by 0.30 eV (59%). A second check judged r²SCAN+rVV10's mean errors by pass marks that we fixed beforehand. Its measurements are mostly of small molecules, and its desorptions mostly of weakly bound ones, near 200 K. The 55 free-energy barriers to desorption from metals were 22% off, mostly too high, which passes, but is no better than guessing one value for all (rev-vdW-DF2 was 30% off, mostly too low, and misses). Without Au and Ag r²SCAN+rVV10's error is 32%, which would miss. The 31 on bare oxides and graphite were 18% off, which passes (rev-vdW-DF2 was 29% off, and misses). The 20 prefactors of desorption were 1.5 decades off, mostly too high, which only just passes, but is no better than guessing one value for all. The 16 free-energy barriers to a first reaction on metals were 26% off, mostly too low, which misses (rev-vdW-DF2 was 26% off, mostly too low, and misses). The 14 free-energy barriers to a layer's decomposition on metals were 51% off, mostly too high, which misses, and is no better than guessing one value for all (rev-vdW-DF2 was 50% off, and misses). The worst was four times too high, in a perfect layer that left its fragments no free site, and 3 more layers gave no value. The 10 chances that a precursor reacts at a collision were 4.2 decades off, too high in 8, which misses, and is no better than guessing one value for all (rev-vdW-DF2 was 4.0 decades off, too high in 8, and misses). About half of those references are our estimates from the dose that saturates a face, whereas the calculation is for its best site. The 12 chances that H₂ or CH₄ reacts at a collision with a metal were 1.6 decades off, too high in 12, which passes (rev-vdW-DF2 was 1.0 decades off, too high in 10, and passes). The 43 full layers' densities were 27% off, which misses. On metals the outcome was right for 42 of 43 molecules that react on heating, and 18 of 27 that leave whole, which misses. Another 5 of its slowest cases hadn't ended. No rate was checked for a precursor of Mo, Ru or Hf, on a native oxide, or for any precursor on a layer.", "In r²SCAN+rVV10, 39 bound states moved by 0.02 eV on average (1% of the binding), and by 0.2 eV at most. The tops of 34 fastest reactions moved by 0.11 eV (11% of the barrier): four were lower by 0.1 to 0.5 eV, and three were higher, the worst by 0.8 and 1.2 eV. Once a slower reaction's top fell by 0.5 eV, which made it the fastest. Both searches share their potentials and their rules for sites, so they can miss the same path.", "Outside the rates, energies are electronic ones, extrapolated to no smearing, with no zero-point, thermal or entropy terms and no spin–orbit coupling. They hold for this slab and coverage, and the slab's size wasn't varied for this case.", "The face is one ideal slab, without steps, defects or impurities other than any that its description names, and it carries one such molecule in each cell.", "These are calculated steps on ideal slabs, and no forecast of whether or where a film grows, even where the methods agree. A rule that we built on such steps called 22 of 50 published cases of selective deposition rightly (44%), where always saying “no selectivity” gets 25."], "binding": {"value": {"quantity": "adsorption energy, which is negative where it binds. With its sign turned it's the barrier to desorption, if none lies in the way of adsorption", "eV": {"r²SCAN+rVV10": -0.21, "HSE06-D3(BJ)": -0.29, "optB88-vdW": -0.29, "rev-vdW-DF2": -0.22, "ωB97M-V": -0.27}, "agreement": "The slab's 5 methods with dispersion agree on the sign, and span 0.08 eV, or 38% of r²SCAN+rVV10's value."}, "relaxed_poses_above_the_lowest_in_r²SCAN+rVV10_eV": "0.00, 0.00, 0.00, 0.00, 0.00, 0.01. These are the relaxations' own energies, before any search for a lower magnetic state.", "held_by": "no bond or hydrogen bond, going by distances", "shortest_distances_Å": {"its Si to the face's H": 2.99}, "states": {"the surface alone": {"bonded_neighbours_Å": {"Si49": "H73 1.50, Si56 2.34, Si58 2.34, Si46 2.35", "H73": "Si49 1.50"}, "loewdin_charges_e": {"Si49": 0.14, "H73": -0.05, "mean of all atoms": 0.04}, "gap_eV": {"r²SCAN+rVV10": 2.07, "HSE06-D3(BJ)": 2.5}, "band_edges_from_the_vacuum_eV": {"r²SCAN+rVV10": {"highest_filled": -5.3, "lowest_empty": -3.23}, "HSE06-D3(BJ)": {"highest_filled": -5.52, "lowest_empty": -3.02}}, "dipole_e_Å": 0.0}, "the free molecule": {"bonded_neighbours_Å": {"Si85": "H86 1.48, H88 1.48, H87 1.48, Cl89 2.05", "Cl89": "Si85 2.05"}, "loewdin_charges_e": {"Si85": 0.8, "Cl89": -0.26, "mean of all atoms": 0.06}, "homo_lumo_gap_eV": {"r²SCAN+rVV10": 7.31, "HSE06-D3(BJ)": 7.87}}, "the bound molecule": {"bonded_neighbours_Å": {"Si49": "H73 1.50, Si56 2.34, Si58 2.35, Si46 2.35", "H73": "Si49 1.50", "Si85": "H86 1.48, H88 1.48, H87 1.48, Cl89 2.06", "Cl89": "Si85 2.06"}, "loewdin_charges_e": {"Si49": 0.14, "H73": -0.07, "Si85": 0.78, "Cl89": -0.26, "mean of all atoms": 0.04}, "gap_eV": {"r²SCAN+rVV10": 2.07, "HSE06-D3(BJ)": 2.5}, "dipole_e_Å": 0.04}}, "vibrations": {"method": "r²SCAN+rVV10, harmonic, with imaginary wavenumbers written as negative", "moving_atoms": "H3ClSi", "zero_point_energy_less_the_reactants_eV": 0.02, "wavenumbers_per_cm": [2254, 2253, 2239, 951, 943, 937, 657, 655, 538, 132, 67, 47, 31, 23, 15]}, "positions_Å": "Si46 5.76 2.72 12.96; Si49 5.76 4.09 14.88; Si56 3.84 5.43 14.88; Si58 7.69 5.42 14.89; H73 5.74 3.18 16.06; Si85 6.77 3.66 18.84; H86 5.97 2.43 18.65; H87 7.87 3.72 17.85; H88 7.30 3.73 20.21; Cl89 5.54 5.29 18.54"}, "reactions": [{"sort": "a swap of its Cl for the hydrogen of the face's Si–H", "equation": "Si–H* + SiH₃Cl → Si–Cl* + SiH₄", "reacting_bonds": {"where_the_path's_search_began": "at a SiH bonded to three Si", "bonds_to_form": ["Si52–Cl89", "Si85–H76"], "bonds_to_break": ["Si52–H76"], "bonds_free_to_break_or_stay": ["Si85–Cl89"]}, "outcome": "One saddle was found on the path.", "values": [{"quantity": "barrier, from the bound molecule to the highest saddle", "eV": {"r²SCAN+rVV10": 1.88, "HSE06-D3(BJ)": 1.84, "optB88-vdW": 1.79, "rev-vdW-DF2": 1.75, "ωB97M-V": 2.04}, "agreement": "The slab's 5 methods with dispersion span 0.29 eV, or 15% of r²SCAN+rVV10's value."}, {"quantity": "energy of the highest saddle, from the reactants apart", "eV": {"r²SCAN+rVV10": 1.67, "HSE06-D3(BJ)": 1.55, "optB88-vdW": 1.5, "rev-vdW-DF2": 1.53, "ωB97M-V": 1.77}, "agreement": "The slab's 5 methods with dispersion agree on the sign, and span 0.27 eV, or 16% of r²SCAN+rVV10's value."}, {"quantity": "reaction energy with all the products on the surface, from the reactants apart", "eV": {"r²SCAN+rVV10": -0.16, "HSE06-D3(BJ)": -0.27, "optB88-vdW": -0.29, "rev-vdW-DF2": -0.21, "ωB97M-V": -0.21}, "agreement": "The slab's 5 methods with dispersion agree on the sign, and span 0.13 eV, or 81% of r²SCAN+rVV10's value."}, {"quantity": "reaction energy with the by-product in the gas, from the reactants apart", "eV": {"r²SCAN+rVV10": -0.04, "HSE06-D3(BJ)": -0.09, "optB88-vdW": -0.11, "rev-vdW-DF2": -0.08, "ωB97M-V": -0.06}, "agreement": "The slab's 5 methods with dispersion agree on the sign, and span 0.07 eV, about a value near zero."}, {"quantity": "desorption energy of the by-product, which includes the surface's relaxation afterwards, with no barrier searched for", "eV": {"r²SCAN+rVV10": 0.12, "HSE06-D3(BJ)": 0.18, "optB88-vdW": 0.18, "rev-vdW-DF2": 0.12, "ωB97M-V": 0.15}, "agreement": "The slab's 5 methods with dispersion agree on the sign, and span 0.06 eV, or 50% of r²SCAN+rVV10's value."}], "states": [{"state": "the path's start", "is": "a minimum", "energy_eV": -0.16, "lengths_Å": {"Si52–Cl89": 3.85, "Si85–H76": 3.29, "Si52–H76": 1.49, "Si85–Cl89": 2.06}, "bonded_neighbours_Å": {"Si52": "H76 1.49, Si57 2.34, Si59 2.34, Si47 2.35", "H76": "Si52 1.49", "Si85": "H88 1.48, H87 1.48, H86 1.48, Cl89 2.06", "Cl89": "Si85 2.06"}, "loewdin_charges_e": {"Si52": 0.14, "H76": -0.06, "Si85": 0.79, "Cl89": -0.26, "mean of all atoms": 0.04}, "gap_eV": {"r²SCAN+rVV10": 2.07, "HSE06-D3(BJ)": 2.5}, "dipole_e_Å": 0.11}, {"state": "the saddle", "is": "a saddle", "energy_eV": 1.67, "lengths_Å": {"Si52–Cl89": 2.52, "Si85–H76": 1.63, "Si52–H76": 1.73, "Si85–Cl89": 2.52}, "angles_deg": {"H76–Si52–Cl89": 73, "Si85–Cl89–Si52": 76, "Si52–H76–Si85": 136, "Cl89–Si85–H76": 75}, "imaginary_wavenumber_per_cm": 249, "bonded_neighbours_Å": {"Si52": "H76 1.73, Si57 2.34, Si59 2.34, Si47 2.45, Cl89 2.52", "H76": "Si85 1.63, Si52 1.73", "Si85": "H88 1.47, H87 1.47, H86 1.50, H76 1.63, Cl89 2.52", "Cl89": "Si52 2.52, Si85 2.52"}, "loewdin_charges_e": {"Si52": 0.36, "H76": -0.13, "Si85": 0.71, "Cl89": -0.39, "mean of all atoms": 0.04}, "gap_eV": {"r²SCAN+rVV10": 1.74, "HSE06-D3(BJ)": 2.19}, "dipole_e_Å": -0.17}, {"state": "the path's end", "is": "a minimum", "energy_eV": -0.16, "lengths_Å": {"Si52–Cl89": 2.09, "Si85–H76": 1.48, "Si52–H76": 5.01, "Si85–Cl89": 4.21}, "bonded_neighbours_Å": {"Si52": "Cl89 2.09, Si59 2.34, Si57 2.34, Si47 2.35", "H76": "Si85 1.48", "Si85": "H76 1.48, H87 1.48, H88 1.48, H86 1.48", "Cl89": "Si52 2.09"}, "loewdin_charges_e": {"Si52": 0.37, "H76": -0.1, "Si85": 0.55, "Cl89": -0.25, "mean of all atoms": 0.04}, "gap_eV": {"r²SCAN+rVV10": 2.07, "HSE06-D3(BJ)": 2.51}, "dipole_e_Å": -0.1}, {"state": "the surface after the step", "is": "a minimum", "lengths_Å": {"Si52–Cl89": 2.09}, "bonded_neighbours_Å": {"Si52": "Cl89 2.09, Si57 2.34, Si59 2.34, Si47 2.35", "Cl89": "Si52 2.09"}, "loewdin_charges_e": {"Si52": 0.37, "Cl89": -0.25, "mean of all atoms": 0.04}, "gap_eV": {"r²SCAN+rVV10": 2.07, "HSE06-D3(BJ)": 2.51}, "band_edges_from_the_vacuum_eV": {"r²SCAN+rVV10": {"highest_filled": -5.46, "lowest_empty": -3.39}, "HSE06-D3(BJ)": {"highest_filled": -5.7, "lowest_empty": -3.19}}, "dipole_e_Å": -0.11}, {"state": "the leaving gas", "is": "a molecule of SiH₄", "lengths_Å": {"Si85–H76": 1.48}, "bonded_neighbours_Å": {"H76": "Si85 1.48", "Si85": "H88 1.48, H76 1.48, H87 1.48, H86 1.48"}, "loewdin_charges_e": {"H76": -0.08, "Si85": 0.56, "mean of all atoms": 0.05}, "homo_lumo_gap_eV": {"r²SCAN+rVV10": 8.81, "HSE06-D3(BJ)": 9.02}}], "vibrations_at_its_top": {"method": "r²SCAN+rVV10, harmonic, with imaginary wavenumbers written as negative", "moving_atoms": "H4ClSi2", "zero_point_energy_less_the_reactants_eV": -0.01, "wavenumbers_per_cm": [2275, 2239, 2135, 1563, 1204, 1038, 936, 817, 719, 515, 496, 397, 334, 272, 232, 184, 137, 85, 79, 78, -239]}, "positions_Å": {"the saddle": "Si47 9.61 8.21 13.07; Si52 9.61 9.67 15.05; Si57 7.63 10.91 14.89; Si59 11.59 10.91 14.89; H76 9.61 8.18 15.92; Si85 9.61 7.76 17.49; H86 9.61 6.33 17.04; H87 10.89 7.91 18.20; H88 8.33 7.91 18.21; Cl89 9.61 10.28 17.49", "the surface after the step": "Si47 9.61 8.15 12.98; Si52 9.61 9.57 14.85; Si57 7.67 10.89 14.87; Si59 11.54 10.89 14.87; Cl89 9.61 8.45 16.61"}}, {"sort": "exchange of its H with the face's Si–H", "equation": "Si–H* + SiH₃Cl → Si–SiH₂Cl* + H₂", "reacting_bonds": {"where_the_path's_search_began": "at a SiH bonded to three Si, with that group's own hydrogen", "bonds_to_form": ["H77–H88", "Si85–Si53"], "bonds_to_break": ["Si53–H77", "Si85–H88"]}, "outcome": "One saddle was found on the path.", "values": [{"quantity": "barrier, from the bound molecule to the highest saddle", "eV": {"r²SCAN+rVV10": 2.13, "HSE06-D3(BJ)": 2.1, "optB88-vdW": 2.24, "rev-vdW-DF2": 2.09, "ωB97M-V": 2.53}, "agreement": "The slab's 5 methods with dispersion span 0.44 eV, or 21% of r²SCAN+rVV10's value."}, {"quantity": "energy of the highest saddle, from the reactants apart", "eV": {"r²SCAN+rVV10": 1.92, "HSE06-D3(BJ)": 1.81, "optB88-vdW": 1.94, "rev-vdW-DF2": 1.88, "ωB97M-V": 2.26}, "agreement": "The slab's 5 methods with dispersion agree on the sign, and span 0.45 eV, or 23% of r²SCAN+rVV10's value."}, {"quantity": "reaction energy with all the products on the surface, from the reactants apart", "eV": {"r²SCAN+rVV10": -0.17, "HSE06-D3(BJ)": -0.34, "optB88-vdW": -0.27, "rev-vdW-DF2": -0.23, "ωB97M-V": -0.14}, "agreement": "The slab's 5 methods with dispersion agree on the sign, and span 0.20 eV, or 118% of r²SCAN+rVV10's value."}, {"quantity": "reaction energy with the by-product in the gas, from the reactants apart", "eV": {"r²SCAN+rVV10": -0.14, "HSE06-D3(BJ)": -0.28, "optB88-vdW": -0.21, "rev-vdW-DF2": -0.18, "ωB97M-V": -0.09}, "agreement": "The slab's 5 methods with dispersion agree on the sign, and span 0.19 eV, or 136% of r²SCAN+rVV10's value."}, {"quantity": "desorption energy of the by-product, which includes the surface's relaxation afterwards, with no barrier searched for", "eV": {"r²SCAN+rVV10": 0.03, "HSE06-D3(BJ)": 0.06, "optB88-vdW": 0.06, "rev-vdW-DF2": 0.05, "ωB97M-V": 0.05}, "agreement": "The slab's 5 methods with dispersion agree on the sign, and span 0.03 eV."}], "states": [{"state": "the saddle", "is": "a saddle", "energy_eV": 1.92, "lengths_Å": {"H77–H88": 1.04, "Si85–Si53": 2.55, "Si53–H77": 1.88, "Si85–H88": 1.65}, "angles_deg": {"Si53–H77–H88": 155, "Si85–H88–H77": 78, "H77–Si53–Si85": 43, "H88–Si85–Si53": 83}, "imaginary_wavenumber_per_cm": 981, "bonded_neighbours_Å": {"Si53": "H77 1.88, Si56 2.34, Si60 2.36, Si44 2.37, Si85 2.55", "H77": "Si85 1.75, Si53 1.88", "Si85": "H86 1.47, H87 1.48, H88 1.65, H77 1.75, Cl89 2.11, Si53 2.55", "H88": "Si85 1.65"}, "loewdin_charges_e": {"Si53": 0.03, "H77": 0.06, "Si85": 0.6, "H88": 0.0, "mean of all atoms": 0.04}, "gap_eV": {"r²SCAN+rVV10": 2.04, "HSE06-D3(BJ)": 2.47}, "dipole_e_Å": -0.26}, {"state": "the path's end", "is": "a minimum", "energy_eV": -0.17, "lengths_Å": {"H77–H88": 0.74, "Si85–Si53": 2.36, "Si53–H77": 5.85, "Si85–H88": 4.6}, "bonded_neighbours_Å": {"Si53": "Si56 2.35, Si60 2.35, Si44 2.36, Si85 2.36", "H77": "H88 0.74", "Si85": "H86 1.48, H87 1.48, Cl89 2.07, Si53 2.36", "H88": "H77 0.74"}, "loewdin_charges_e": {"Si53": -0.03, "H77": 0.02, "Si85": 0.63, "H88": 0.05, "mean of all atoms": 0.04}, "gap_eV": {"r²SCAN+rVV10": 2.05, "HSE06-D3(BJ)": 2.48}, "dipole_e_Å": -0.15}, {"state": "the surface after the step", "is": "a minimum", "lengths_Å": {"Si85–Si53": 2.36}, "bonded_neighbours_Å": {"Si53": "Si56 2.35, Si60 2.35, Si44 2.36, Si85 2.36", "Si85": "H86 1.48, H87 1.48, Cl89 2.07, Si53 2.36"}, "loewdin_charges_e": {"Si53": -0.03, "Si85": 0.63, "mean of all atoms": 0.04}, "gap_eV": {"r²SCAN+rVV10": 2.05, "HSE06-D3(BJ)": 2.48}, "band_edges_from_the_vacuum_eV": {"r²SCAN+rVV10": {"highest_filled": -5.52, "lowest_empty": -3.47}, "HSE06-D3(BJ)": {"highest_filled": -5.76, "lowest_empty": -3.28}}, "dipole_e_Å": -0.16}]}, {"sort": "exchange of its Cl with the face's Si–H", "equation": "Si–H* + SiH₃Cl → Si–SiH₃* + HCl", "reacting_bonds": {"where_the_path's_search_began": "at a SiH bonded to three Si, with that group's own hydrogen", "bonds_to_form": ["H76–Cl89", "Si85–Si52"], "bonds_to_break": ["Si52–H76", "Si85–Cl89"]}, "outcome": "One saddle was found on the path.", "values": [{"quantity": "barrier, from the bound molecule to the highest saddle", "eV": {"r²SCAN+rVV10": 2.24, "HSE06-D3(BJ)": 2.18, "optB88-vdW": 2.22, "rev-vdW-DF2": 2.13, "ωB97M-V": 2.54}, "agreement": "The slab's 5 methods with dispersion span 0.41 eV, or 18% of r²SCAN+rVV10's value."}, {"quantity": "energy of the highest saddle, from the reactants apart", "eV": {"r²SCAN+rVV10": 2.03, "HSE06-D3(BJ)": 1.89, "optB88-vdW": 1.93, "rev-vdW-DF2": 1.92, "ωB97M-V": 2.27}, "agreement": "The slab's 5 methods with dispersion agree on the sign, and span 0.38 eV, or 19% of r²SCAN+rVV10's value."}, {"quantity": "reaction energy with all the products on the surface, from the reactants apart", "eV": {"r²SCAN+rVV10": 0.57, "HSE06-D3(BJ)": 0.35, "optB88-vdW": 0.48, "rev-vdW-DF2": 0.5, "ωB97M-V": 0.57}, "agreement": "The slab's 5 methods with dispersion agree on the sign, and span 0.22 eV, or 39% of r²SCAN+rVV10's value."}, {"quantity": "reaction energy with the by-product in the gas, from the reactants apart", "eV": {"r²SCAN+rVV10": 0.72, "HSE06-D3(BJ)": 0.52, "optB88-vdW": 0.67, "rev-vdW-DF2": 0.64, "ωB97M-V": 0.73}, "agreement": "The slab's 5 methods with dispersion agree on the sign, and span 0.21 eV, or 29% of r²SCAN+rVV10's value."}, {"quantity": "desorption energy of the by-product, which includes the surface's relaxation afterwards, with no barrier searched for", "eV": {"r²SCAN+rVV10": 0.15, "HSE06-D3(BJ)": 0.18, "optB88-vdW": 0.19, "rev-vdW-DF2": 0.15, "ωB97M-V": 0.16}, "agreement": "The slab's 5 methods with dispersion agree on the sign, and span 0.04 eV, or 27% of r²SCAN+rVV10's value."}], "states": [{"state": "the saddle", "is": "a saddle", "energy_eV": 2.03, "lengths_Å": {"H76–Cl89": 1.82, "Si85–Si52": 2.6, "Si52–H76": 1.77, "Si85–Cl89": 2.68}, "angles_deg": {"Si52–H76–Cl89": 158, "Si85–Cl89–H76": 38, "H76–Si52–Si85": 40, "Cl89–Si85–Si52": 84}, "imaginary_wavenumber_per_cm": 685, "bonded_neighbours_Å": {"Si52": "H76 1.77, Si59 2.34, Si57 2.35, Si47 2.37, Si85 2.60", "H76": "Si85 1.68, Si52 1.77", "Si85": "H87 1.47, H88 1.47, H86 1.49, H76 1.68, Si52 2.60, Cl89 2.68", "Cl89": "Si85 2.68"}, "loewdin_charges_e": {"Si52": 0.13, "H76": 0.08, "Si85": 0.66, "Cl89": -0.48, "mean of all atoms": 0.04}, "gap_eV": {"r²SCAN+rVV10": 2.06, "HSE06-D3(BJ)": 2.49}, "dipole_e_Å": -0.43}, {"state": "the path's end", "is": "a minimum", "energy_eV": 0.57, "lengths_Å": {"H76–Cl89": 1.28, "Si85–Si52": 2.35, "Si52–H76": 4.32, "Si85–Cl89": 4.43}, "bonded_neighbours_Å": {"Si52": "Si59 2.34, Si57 2.35, Si85 2.35, Si47 2.36", "H76": "Cl89 1.28", "Si85": "H87 1.48, H86 1.48, H88 1.50, Si52 2.35", "Cl89": "H76 1.28"}, "loewdin_charges_e": {"Si52": -0.01, "H76": 0.27, "Si85": 0.41, "Cl89": -0.18, "mean of all atoms": 0.04}, "gap_eV": {"r²SCAN+rVV10": 2.05, "HSE06-D3(BJ)": 2.49}, "dipole_e_Å": -0.08}, {"state": "the surface after the step", "is": "a minimum", "lengths_Å": {"Si85–Si52": 2.35}, "bonded_neighbours_Å": {"Si52": "Si57 2.35, Si59 2.35, Si85 2.35, Si47 2.36", "Si85": "H87 1.48, H86 1.48, H88 1.49, Si52 2.35"}, "loewdin_charges_e": {"Si52": -0.01, "Si85": 0.4, "mean of all atoms": 0.04}, "gap_eV": {"r²SCAN+rVV10": 2.05, "HSE06-D3(BJ)": 2.48}, "band_edges_from_the_vacuum_eV": {"r²SCAN+rVV10": {"highest_filled": -5.31, "lowest_empty": -3.27}, "HSE06-D3(BJ)": {"highest_filled": -5.55, "lowest_empty": -3.06}}, "dipole_e_Å": -0.02}]}], "other_sorts_that_were_searched": [{"sort": "scission of its Si–Cl bond", "equation": "SiH₃Cl → SiH₃* + Cl*", "outcome": "The potential ranked it behind those above, so DFT didn't follow it."}], "rates": {"about": "Rates are by transition-state theory, from each named method's energies on r²SCAN+rVV10's structures, with a value for each temperature. The spread is the range of the methods' logarithms. rev-vdW-DF2 and optB88-vdW are close kin, so their agreement shows little. Gases are ideal, with their translation, rigid rotation, symmetry number and spin. Calculated vibrations are r²SCAN+rVV10's harmonic ones, of the whole molecule and of the surface's light atoms that it engages. A small imaginary one counts as real, and any under 50 cm⁻¹ is raised to that. Estimated vibrations come from a rule of ours, which turns a gas's rigid motions into soft vibrations and is fitted to calculated ones, so their prefactors are only typical ones. On 919 calculated states, most of them outside that fit, it misses the free energy's thermal part by 12% on average (about 13-fold in a rate at 280 °C), and by far more with bulky ligands, so it's shifted to match a like calculated state where there is one. Every site is taken to cover 0.2 nm², to match the calculated one, to ignore its neighbours and to trap each molecule that strikes it while it's empty. Desorption follows from that by detailed balance. “At once” marks a constant over kT/h, about 10¹³ s⁻¹, where this theory fails and no spread is given. A reaction's rate is how fast an unreacted site is converted for good, if that were its only reaction. A product can fall back until its by-product leaves, or until a further step uses it up, which is assumed to take a second. Only the time that a site spends unreacted is counted, so a rate can exceed that step's. The rate includes the wait for a molecule, so it can't exceed the collisions, and methods that all reach that limit may still differ on the barrier. Tunnelling, other conformers and a weakly bound molecule's free gliding are left out, so the spread isn't the whole error. These are single steps on an ideal face, and not rates of growth.", "celsius": [150, 250, 350, 450], "gas_pressure_Pa": 10, "log10_collisions_with_a_site_per_second": [4.5, 4.5, 4.4, 4.4], "the_whole_molecule": {"vibrations": "calculated", "entropy_of_adsorption_J_per_mol_K_at_250_C_and_1_bar": -124, "desorption": {"log10_rate_constant_per_second": {"r²SCAN+rVV10": ["at once", "at once", "at once", "at once"], "rev-vdW-DF2": ["at once", "at once", "at once", "at once"], "optB88-vdW": [12.5, 13.0, "at once", "at once"], "HSE06-D3(BJ)": [12.5, 13.0, "at once", "at once"], "ωB97M-V": [12.9, "at once", "at once", "at once"]}}, "log10_share_of_sites_taken_if_it_did_not_react": {"r²SCAN+rVV10": [-9.0, -9.3, -9.5, -9.6], "rev-vdW-DF2": [-8.9, -9.3, -9.4, -9.6], "optB88-vdW": [-8.0, -8.5, -8.8, -9.0], "HSE06-D3(BJ)": [-8.0, -8.5, -8.8, -9.0], "ωB97M-V": [-8.4, -8.8, -9.0, -9.2], "spread": [1.0, 0.8, 0.7, 0.6]}}, "reactions": [{"equation": "Si–H* + SiH₃Cl → Si–Cl* + SiH₄", "vibrations": "calculated", "over_its_transition_state_from_the_bound_molecule": {"log10_prefactor_per_second_at_250_C": 11.4, "arrhenius_activation_energy_eV_at_250_C": {"r²SCAN+rVV10": 1.85, "rev-vdW-DF2": 1.72, "optB88-vdW": 1.76, "HSE06-D3(BJ)": 1.82, "ωB97M-V": 2.01}, "log10_rate_constant_per_second": {"r²SCAN+rVV10": [-10.6, -6.4, -3.5, -1.5], "rev-vdW-DF2": [-9.1, -5.2, -2.5, -0.6], "optB88-vdW": [-9.6, -5.6, -2.8, -0.9], "HSE06-D3(BJ)": [-10.2, -6.1, -3.3, -1.3], "ωB97M-V": [-12.6, -8.0, -4.9, -2.6], "spread": [3.5, 2.8, 2.4, 2.0]}}, "log10_reverse_rate_constant_per_second": {"r²SCAN+rVV10": [-11.5, -7.4, -4.7, -2.7], "rev-vdW-DF2": [-10.5, -6.6, -4.0, -2.1], "optB88-vdW": [-11.0, -7.0, -4.3, -2.3], "HSE06-D3(BJ)": [-11.5, -7.4, -4.6, -2.6], "ωB97M-V": [-13.5, -9.0, -6.0, -3.8], "spread": [3.0, 2.4, 2.0, 1.7]}, "desorption_of_its_by_product": {"log10_prefactor_per_second_at_250_C": 12.7, "arrhenius_activation_energy_eV_at_250_C": {"r²SCAN+rVV10": 0.0, "rev-vdW-DF2": 0.01, "optB88-vdW": 0.07, "HSE06-D3(BJ)": 0.07, "ωB97M-V": 0.04}, "log10_rate_constant_per_second": {"r²SCAN+rVV10": [12.6, 12.6, 12.6, 12.6], "rev-vdW-DF2": [12.5, 12.6, 12.6, 12.5], "optB88-vdW": [11.8, 12.0, 12.1, 12.1], "HSE06-D3(BJ)": [11.9, 12.0, 12.1, 12.2], "ωB97M-V": [12.2, 12.3, 12.3, 12.3], "spread": [0.8, 0.6, 0.5, 0.5]}}, "log10_chance_that_a_colliding_molecule_reacts_before_it_leaves": {"r²SCAN+rVV10": [-24.1, -20.2, -17.5, -15.5], "rev-vdW-DF2": [-22.6, -18.9, -16.4, -14.5], "optB88-vdW": [-22.1, -18.5, -16.1, -14.3], "HSE06-D3(BJ)": [-22.7, -19.1, -16.5, -14.6], "ωB97M-V": [-25.4, -21.2, -18.3, -16.2], "spread": [3.3, 2.7, 2.2, 1.9]}, "log10_rate_per_site_per_second_if_it_were_the_only_reaction": {"r²SCAN+rVV10": [-19.6, -15.7, -13.0, -11.1], "rev-vdW-DF2": [-18.1, -14.5, -12.0, -10.2], "optB88-vdW": [-17.6, -14.1, -11.7, -9.9], "HSE06-D3(BJ)": [-18.2, -14.6, -12.1, -10.3], "ωB97M-V": [-20.9, -16.8, -13.9, -11.8], "spread": [3.3, 2.7, 2.2, 1.9]}}, {"equation": "Si–H* + SiH₃Cl → Si–SiH₂Cl* + H₂", "vibrations": "calculated and estimated", "over_its_transition_state_from_the_bound_molecule": {"log10_prefactor_per_second_at_250_C": 11.7, "log10_rate_constant_per_second": {"r²SCAN+rVV10": [-13.1, -8.4, -5.1, -2.8], "rev-vdW-DF2": [-12.6, -8.0, -4.8, -2.5], "optB88-vdW": [-14.3, -9.4, -6.0, -3.5], "HSE06-D3(BJ)": [-12.7, -8.1, -4.9, -2.6], "ωB97M-V": [-17.8, -12.2, -8.3, -5.6], "spread": [5.2, 4.2, 3.5, 3.1]}}, "log10_rate_per_site_per_second_if_it_were_the_only_reaction": {"r²SCAN+rVV10": [-22.1, -17.7, -14.6, -12.4], "rev-vdW-DF2": [-21.6, -17.2, -14.3, -12.1], "optB88-vdW": [-22.4, -17.9, -14.8, -12.5], "HSE06-D3(BJ)": [-20.8, -16.6, -13.7, -11.6], "ωB97M-V": [-26.2, -20.9, -17.4, -14.8], "spread": [5.4, 4.3, 3.7, 3.2]}}, {"equation": "Si–H* + SiH₃Cl → Si–SiH₃* + HCl", "vibrations": "calculated and estimated", "over_its_transition_state_from_the_bound_molecule": {"log10_prefactor_per_second_at_250_C": 11.4, "log10_rate_constant_per_second": {"r²SCAN+rVV10": [-15.0, -9.9, -6.5, -4.0], "rev-vdW-DF2": [-13.7, -8.9, -5.6, -3.3], "optB88-vdW": [-14.7, -9.7, -6.3, -3.9], "HSE06-D3(BJ)": [-14.3, -9.4, -6.0, -3.6], "ωB97M-V": [-18.5, -12.8, -8.9, -6.1], "spread": [4.8, 3.9, 3.3, 2.8]}}, "log10_rate_per_site_per_second_if_it_were_the_only_reaction": {"r²SCAN+rVV10": [-24.0, -19.3, -16.0, -13.6], "rev-vdW-DF2": [-22.6, -18.1, -15.1, -12.8], "optB88-vdW": [-22.7, -18.2, -15.1, -12.9], "HSE06-D3(BJ)": [-22.3, -17.9, -14.8, -12.6], "ωB97M-V": [-26.8, -21.6, -17.9, -15.3], "spread": [4.5, 3.7, 3.1, 2.7]}}]}, "run_times": ["placing of the adsorbate's starts, by geometry alone: 3 s on 4 vCPUs (Intel Xeon).", "relaxations with a learned potential, and not DFT, 2 runs (89 atoms): 1 to 25 s each on one shared H100.", "anneals by molecular dynamics, and relaxations with a learned potential, and not DFT, 4 runs (84 to 89 atoms): 30 to 48 s each on one shared H100.", "search for poses with the learned potential PET-MAD-S 1.6.0 and D3 (89 atoms): 665 s on 16 vCPUs (AMD EPYC).", "r²SCAN+rVV10 relaxation, with the learned potential PET-MAD choosing the steps, 15 runs (84 to 89 atoms): 31 to 109 s each on 16 vCPUs (AMD EPYC, Intel Xeon).", "r²SCAN+rVV10 single point, with a search for lower electronic states, 19 runs (84 to 89 atoms): 58 to 935 s each on 16 vCPUs (AMD EPYC, Intel Xeon).", "r²SCAN+rVV10 relaxation of a molecule in the DFT code, with the learned potential PET-MAD choosing the steps, 4 runs (2 to 5 atoms): 23 to 144 s each on 8 vCPUs (AMD EPYC, Intel Xeon).", "r²SCAN+rVV10 single point of a molecule in the DFT code, with a search for lower electronic states, 4 runs (2 to 5 atoms): 20 to 47 s each on 8 vCPUs (AMD EPYC, Intel Xeon).", "search for the step's paths with the learned potential PET-MAD and D3(BJ), 4 runs (89 atoms): 916 to 3,058 s each on 16 vCPUs (AMD EPYC, Intel Xeon).", "first guesses at the step's saddles with the learned potential PET-MAD and D3(BJ), 4 runs (89 atoms): 146 to 276 s each on 16 vCPUs (AMD EPYC, Intel Xeon).", "searches for saddles and their ends with a learned potential, and not DFT, 12 runs (89 atoms): 2 to 80 s each on one shared H100.", "turning groups about their bonds, with no energies, 4 runs: 3 s each on 4 vCPUs (AMD EPYC).", "checks of the proposed structures with the learned potential PET-MAD and D3(BJ), 4 runs (89 atoms): 59 to 129 s each on 8 vCPUs (AMD EPYC).", "r²SCAN+rVV10 search for saddles and their ends in the DFT code, with the learned potential PET-MAD choosing the steps, 3 runs (89 atoms): 463 to 616 s each on 32 vCPUs (AMD EPYC, Intel Xeon).", "rev-vdW-DF2 single point of a molecule in the DFT code, with a search for lower electronic states, 4 runs (2 to 5 atoms): 13 to 33 s each on 8 vCPUs (AMD EPYC, Intel Xeon).", "optB88-vdW single point of a molecule in the DFT code, with a search for lower electronic states, 4 runs (2 to 5 atoms): 15 to 33 s each on 8 vCPUs (AMD EPYC, Intel Xeon).", "HSE06-D3(BJ) single point of a molecule in the DFT code, with a search for lower electronic states, 4 runs (2 to 5 atoms): 14 to 35 s each on 8 vCPUs (AMD EPYC, Intel Xeon).", "ωB97M-V single point of a molecule in the DFT code, with a search for lower electronic states, 4 runs (2 to 5 atoms): 25 to 74 s each on 8 vCPUs (AMD EPYC, Intel Xeon).", "rev-vdW-DF2 single point, with a search for lower electronic states, 2 runs (84 to 89 atoms): 33 to 133 s each on 16 vCPUs (AMD EPYC, Intel Xeon).", "optB88-vdW single point, with a search for lower electronic states, 2 runs (84 to 89 atoms): 45 to 86 s each on 16 vCPUs (AMD EPYC, Intel Xeon).", "HSE06-D3(BJ) single point, with a search for lower electronic states, 2 runs (84 to 89 atoms): 248 to 701 s each on 16 vCPUs (AMD EPYC, Intel Xeon).", "ωB97M-V single point, with a search for lower electronic states, 2 runs (84 to 89 atoms): 1,992 to 3,301 s each on 16 vCPUs (Intel Xeon).", "rev-vdW-DF2 single points on 4 structures in the DFT code, with a search for lower electronic states, 3 runs (89 atoms): 189 to 540 s each on 16 vCPUs (AMD EPYC, Intel Xeon).", "optB88-vdW single points on 4 structures in the DFT code, with a search for lower electronic states, 3 runs (89 atoms): 194 to 458 s each on 16 vCPUs (AMD EPYC, Intel Xeon).", "HSE06-D3(BJ) single points on 4 structures in the DFT code, with a search for lower electronic states, 3 runs (89 atoms): 1,055 to 2,807 s each on 16 vCPUs (AMD EPYC, Intel Xeon).", "ωB97M-V single points on 4 structures in the DFT code, with a search for lower electronic states, 3 runs (89 atoms): 3,987 to 9,481 s each on 16 vCPUs (AMD EPYC, Intel Xeon).", "r²SCAN+rVV10 force constants by finite differences in the DFT code, 7 runs (84 to 89 atoms): 102 to 878 s each on 16 vCPUs (AMD EPYC, Intel Xeon).", "r²SCAN+rVV10 force constants by finite differences in the DFT code, 2 runs (5 atoms): 81 to 329 s each on 8 vCPUs (AMD EPYC, Intel Xeon)."]}